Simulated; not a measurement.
{"formula": "WRh3Pt", "space_group": "P-1", "property": "optical response and colour of a metal", "method": {"name": "r²SCAN", "program": "dft", "known_error": "In our tests on 21 metals, its reflectance near 633 nm missed the measured one by 4 percentage points in the median, but by 19 to 28 in copper, TiN and AuAl₂, and in an earlier test by 38 in VN."}, "notes": ["The spectrum is that of independent particles, without local fields or spin–orbit coupling. The free electrons' damping isn't calculated, but taken as 0.1 eV. The transitions between bands are smeared by 0.1 eV, and their lifetimes, which would smooth peaks and dips, are left out.", "A reflectance is a flat surface's at normal incidence, and the colour is that of its mirror reflection in daylight. They and ε are means over polarisations. The film is free-standing and has that mean ε, and the sunlight is AM1.5G. The sphere is far smaller than the wavelength, and a value for a range is a mean over photon energy.", "The lowest plasmon is taken as the first energy at which ε₁ rises through zero with an ε₂ under 2, or under 5 if that zero is sharp."], "structure": {"cell": {"a": 4.729, "b": 5.445, "c": 6.124, "alpha": 102.81, "beta": 97.5, "gamma": 106.99}, "sites": [["W", "2i", 0.1089, 0.4452, 0.2078], ["Rh", "2i", 0.0912, 0.9397, 0.1945], ["Rh", "2i", 0.2979, 0.3544, 0.6022], ["Rh", "2i", 0.4807, 0.7372, 0.9937], ["Pt", "2i", 0.2946, 0.8488, 0.6029]], "relaxed_in": "r²SCAN", "starting_structure": "a calculated one from the Alexandria database"}, "values": {"unscreened_plasma_energy_of_free_electrons_eV": 4.12, "least_unscreened_plasma_energy_over_polarisations_eV": 3.59, "polarisation_of_plasmon_and_onset": "in the direction in which the crystal conducts best", "lowest_plasmon_eV": null, "interband_onset_eV": null, "reflectance_percent": {"450 nm": 68, "550 nm": 70, "633 nm": 70, "650 nm": 70}, "permittivity_at_633_nm": {"ε1": -11, "ε2": 43}, "interband_ε2": {"0.5 eV": 182, "0.75 eV": 110, "1 eV": 78, "1.25 eV": 60, "1.5 eV": 48, "2 eV": 42, "3 eV": 24, "5 eV": 7.6}, "plasmonic_quality_−ε1/ε2_at_633_nm": 0.27, "colour_CIELAB": {"L*": 87, "a*": 0, "b*": 1, "C*": 1}, "sunlight_absorbed_by_an_opaque_piece_percent": 28, "daylight_through_a_10_nm_film_percent": 9, "width_of_hyperbolic_range_eV": 0.0, "absorption_of_a_small_sphere_in_water_um2_per_um3": {"400 to 700 nm": 7.6, "700 to 1350 nm": 2.4}, "mean_interband_ε2_from_800_to_2500_nm": 87}, "ground_state": {"method": "r²SCAN", "program": "dft", "energy_above_hull_meV_per_atom": 78, "magnetic_order": "none"}, "notes_on_the_results": {"notes": ["The free electrons' plasma energy is 4.12 eV (4.7 at 15° from b, 4.0 at 40° from a and 3.6 at 21° from c). The plasmon is given for light polarised in the direction in which the crystal conducts best. That polarisation's ε₁ first rises through zero at 9.41 eV, but with an ε₂ of 2.2 that is too damped to count as a plasmon. With such a loss a zero counts only if its width is under a fifth of its energy, and this one's width is 3.73 eV. That polarisation has no plasmon up to 24 eV.", "For light polarised in the direction in which the crystal conducts best, the ε₂ of the transitions between bands is already over 1 at 0.3 eV, the lowest energy that is looked at, so no onset is given.", "At 633 nm, depending on the polarisation, the reflectance runs from 68 to 71%, a contrast of 3 points.", "The absorption of a small sphere of it in water has no strong, clear peak between 0.5 and 5 eV, but rises to 57 μm² per μm³ by 5 eV. The sphere's plasmon needs ε₁ near −3.5 and a small ε₂.", "From 1.51 eV to 1.74 eV, ε₁ is negative for one polarisation and positive for another. But to count as hyperbolic it has to be larger in size than ε₂ in both, and no such range is 0.05 eV wide. Within that stretch it comes nearest at 1.64 eV, where ε is −23 + 43i at 47° from c and 1.9 + 49i at 45° from a."]}, "run_times": {"this_property": ["r²SCAN single point with independent-particle optics (10 atoms, 420 k-points, 180 bands, k·p interpolation between the k-points): 2.8 min on 16 vCPUs (Intel Xeon)."]}}